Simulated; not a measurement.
{"formula": "CaSnF6", "space_group": "R-3", "property": "point defect", "of": {"defect": "Sn on Ca's site"}, "method": {"name": "r²SCAN supercell at one k-point, searched from several starting structures in PBEsol, corrected for its size, and set against HSE06's band edges", "program": "VASP 6.6.1, with our DFT code for the band edges and the permittivity, and pydefect 0.10.1 for the correction"}, "notes": ["Charges from +2 to 0 were calculated, in a supercell of 48 atoms whose images lie 10.0 Å apart. There, at one mean-value k-point, away from Γ, VASP relaxed ten defect structures with PBEsol, and then, with r²SCAN, the best at each charge that the defect held. A relaxation stops, often at its first step in the second functional, once it is predicted to gain under 4 meV more in the first or 8 meV in the second, and that gain is counted. One that runs out of steps may have up to 50 meV left. The size correction (after Kumagai and Oba) uses a static permittivity of 4.6 to 4.9 by axis.", "The remaining notes are on the crystal's structure and ground state.", "The gap of a halide in r²SCAN is typically 25 to 35% too narrow, by our tests."], "caution": "Some of these results are doubtful; see the notes after them.", "values": {"host_band_gap_eV": 8.15, "stable_charges": [2, 0], "further_charges_may_be_stable": true, "transition_levels": [{"charges": "+2/0", "above_valence_band_eV": 4.43, "below_conduction_band_eV": 3.72}], "formation_energy_with_fermi_level_at_valence_band_top_eV": {"+2": -8.61, "+1": -3.97, "0": 0.26}, "formation_energy_with_fermi_level_in_mid_gap_eV": -0.46, "growth_for_these_energies": {"favours_the_defect": "most", "chemical_potentials_from_elements_at_0_K_eV": {"Sn": -0.98, "Ca": -6.71}, "in_equilibrium_with": ["solid SnF₃ (structure by analogy)"]}, "opposite_growth": {"chemical_potentials_from_elements_at_0_K_eV": {"Sn": -9.47, "Ca": -10.55}, "in_equilibrium_with": ["F₂ gas at 1000 K and 1 bar", "solid CaF₂ from the Materials Project"], "adds_to_formation_energy_eV": 4.64}, "capture_of_a_carrier": {"charge_before": 0, "captures": "hole", "zero_phonon_line_eV": 4.23, "relaxation_energy_eV": 1.89, "mean_phonon_energy_meV": 50, "huang_rhys_factor": 38.1, "classical_barrier_to_nonradiative_capture_eV": 0.72, "emission_peak_if_radiative_eV": 2.34, "emission_width_at_300_K_eV": 0.84}}, "structure": {"cell": {"a": 5.678, "c": 14.707}, "sites": [["Ca", "3a", 0, 0, 0], ["Sn", "3b", 0, 0, 0.5], ["F", "18f", 0.0237, 0.4214, 0.2442]], "relaxed_in": "r²SCAN", "starting_structure": "a calculated one from the Materials Project"}, "ground_state": {"method": "r²SCAN", "program": "our DFT code", "energy_above_hull_meV_per_atom": 0, "magnetic_order": "none"}, "notes_on_the_results": {"notes": ["Aligned by the mean electrostatic potential, HSE06's valence-band top lies 1.12 eV below r²SCAN's, and its conduction-band bottom 0.32 eV above r²SCAN's, whose gap is 6.71 eV with the supercell's settings. These values leave out spin–orbit coupling, which hardly changes the ground state's gap. Unless it is said below, a deep level stays put while those edges move, so its depth changes by that edge's shift.", "The level (+2/0) takes more than one electron at once (negative U), and there the charge +1 lies 0.20 eV higher.", "At a charge of +2, it has 6 F at 1.98 Å, where Ca had 6 F at 2.25 Å. At a charge of 0, it has 6 F at 2.36 Å, where Ca had 6 F at 2.25 Å.", "At a charge of 0 the defect can capture a hole from the valence-band top, which frees 4.23 eV. The atoms then move, by 4.1 amu^½ Å in mass-weighted distance, and give 1.89 eV to phonons, so the emission peaks at 2.34 eV. Of that relaxation, 0.59 eV is the correction for the cell's size, mostly for the ions' polarisation beyond it. The motion and its forces are only those within the cell. By the forces that set off that motion, the phonons' mean energy is 50 meV, and so the Huang–Rhys factor is 38. That makes the band 0.72 eV wide at half its height in the cold, and 0.84 eV at 300 K. The two states' parabolas cross 0.72 eV up, which is the classical barrier to capture without light. Any error in HSE06's gap passes into these energies. This capture is at the level (+1/0), 4.23 eV above the valence-band top and 3.92 eV below the conduction-band bottom. That isn't among the levels above, since the state at a charge of +1 misses being stable by 0.20 eV where it comes nearest. In that state, with one unpaired electron and 50% of the atoms' spin on one Sn, it has 6 F at 2.15 Å, where Ca had 6 F at 2.25 Å. Stiff modes rule the phonons' mean energy, so the Huang–Rhys factor is a lower bound. The hole is taken from its band's edge, though by this method it first traps itself in this crystal, by 1.93 eV, which would lower the zero-phonon line by as much. In our tests in GaN, this method's emission peaks were 0.15 to 0.9 eV too low.", "No run was made at a negative charge, since the search stops where PBEsol shows no level of the defect's own for more electrons, so such a state isn't ruled out.", "F₂ is taken as no richer than at 1000 K and 1 bar, and all else is at 0 K. With the Fermi level less than 4.30 eV above the valence-band top its energy is below zero, so it would form until it had pushed the Fermi level back.", "The size correction reaches 1.8 eV, so the energy at a charge of +2 is less sure. Only the nearest neighbours are listed, so longer bonds may be left out. HSE06 often makes so wide a gap too narrow, by a few tenths of an eV or, in the widest, by over 2 eV, so levels may lie further from one edge or both than is given, and one just inside the true gap may be missed. The edges' error also passes into the formation energies of charged states, and of those with a shallow or localised carrier."], "on_the_method": {"known_error": "This sort of defect wasn't checked systematically, but donors' levels deeper than 0.1 eV were 0.4 eV from measured ones on average, and anion vacancies' 0.6 eV; formation energies were 0.5 eV off for Schottky and Frenkel pairs, nearly all in halides, and a like calculation of neutral oxygen vacancies was 0.8 eV off."}}, "run_times": {"this_property": ["Our DFT code, r²SCAN single point (8 atoms, 4×4×4 k-mesh): 5 s on 4 vCPUs (AMD EPYC).", "Our DFT code, HSE06 single point (8 atoms, 50 k-points): 15 s on 16 vCPUs (AMD EPYC).", "Our DFT code, r²SCAN single point with band energies (8 atoms, 5×5×5 k-mesh, bands at 4 k-points): 6 s on 4 vCPUs (AMD EPYC).", "Our DFT code, r²SCAN DFPT Γ-point phonons, permittivity and Born charges with their ground state (8 atoms, 4×4×4 k-mesh, further k-points of its own for the field's response): 10 s on 16 vCPUs (AMD EPYC).", "pydefect, finite-size charge corrections, 10 runs: 2 to 3 s each on 4 vCPUs (AMD EPYC), summing to 26 s.", "Its runs, timed or not, include those on the perfect crystal, and any on an element, but not those behind its hull of competing phases."]}}